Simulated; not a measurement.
{"formula": "Cs2TiI2Cl4", "space_group": "I4/mmm", "property": "spin–orbit splittings at the band edges", "method": {"name": "r²SCAN with spin–orbit coupling", "program": "dft", "known_error": "In our tests on 11 semiconductors with no atom heavier than tellurium, r²SCAN's split-off energies were typically 5% under the measured ones (in Carrier and Wei, arXiv:cond-mat/0403409), while its gaps are usually too narrow, and its spin splittings have had only one test against measurement (Sakano et al., arXiv:1205.3005)."}, "notes": ["The bands, and so the gap, were made self-consistent with spin–orbit coupling, with no atom moved.", "The crystal has an inversion, which with time reversal keeps every level twofold, so no band's spins are split.", "Coordinates of k are in the reciprocal axes of the conventional cell.", "The remaining notes are on the crystal's structure and ground state.", "The gap of a halide in r²SCAN+rVV10 is typically 25 to 35% too narrow, by our tests.", "With spin–orbit coupling a gap in r²SCAN+rVV10 is usually too narrow, so it needn't be nearer the real one than the gap without."], "structure": {"cell": {"a": 7.766, "c": 9.948}, "sites": [["Cs", "4d", 0, 0.5, 0.25], ["Ti", "2a", 0, 0, 0], ["I", "4e", 0, 0, 0.2794], ["Cl", "8h", 0.2132, 0.2132, 0]], "relaxed_in": "r²SCAN+rVV10", "starting_structure": "a calculated one, made by putting other elements into a structure from the Materials Project or the Crystallography Open Database and relaxing it with the learned potential PET-OMat"}, "values": {"r²SCAN_gap_without_the_coupling_eV": 1.48, "r²SCAN_gap_with_the_coupling_eV": 1.26, "valence_top_at": "Γ", "conduction_bottom_at": "zone-boundary point k = (0.5, 0.5, 0)", "valence_spin_splitting_meV": 0, "valence_spin_splitting_coefficient_α_eV_Å": 0, "conduction_spin_splitting_meV": 0, "conduction_spin_splitting_coefficient_α_eV_Å": 0}, "ground_state": {"method": "r²SCAN+rVV10", "program": "dft", "energy_above_hull_meV_per_atom": 12, "magnetic_order": "none"}, "notes_on_the_results": {"notes": ["Without the coupling, neither edge is a threefold level that lies clear of the other bands, so no split-off energy is given.", "The remaining notes are on the crystal's structure and ground state.", "The crystal's relaxation began in space group Fmmm with 9 atoms in the primitive cell, and ended within 0.03 Å of the higher symmetry of space group I4/mmm."]}, "run_times": {"this_property": ["r²SCAN single point, 2 runs (9 atoms): 9 s (5×5×5 k-mesh) and 12 s (3×3×3 k-mesh) on 4 vCPUs.", "r²SCAN single point with band energies, 2 runs (9 atoms, 3×3×3 k-mesh): 14 s (bands at 12 k-points) and 22 s (bands at 47 k-points) on 4 vCPUs.", "r²SCAN+SOC single point with band energies (9 atoms, 3×3×3 k-mesh, with a search for the band edges over many further k-points): 13 s on 16 vCPUs (Intel Xeon).", "Together these used 7.3 vCPU-minutes."]}}